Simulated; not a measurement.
{"formula": "Sr(BF4)F", "space_group": "C2/c", "property": "band gap", "method": {"name": "HSE06, without phonons or spin–orbit coupling, but for the values that name the coupling", "program": "dft"}, "values": {"band_gap_eV": 8.08, "gap_type": "direct", "valence_top_at": "Γ", "conduction_bottom_at": "Γ", "least_direct_gap_eV": 8.08, "band_gap_with_spin_orbit_eV": 8.08}, "structure": {"cell": {"a": 8.588, "b": 7.934, "c": 8.4, "beta": 117.6}, "sites": [["Sr", "4c", 0.25, 0.25, 0], ["B", "4e", 0, 0.1382, 0.25], ["F", "4e", 0, 0.6653, 0.25], ["F", "8f", 0.0869, 0.2388, 0.1799], ["F", "8f", 0.1227, 0.0357, 0.3872]], "relaxed_in": "r²SCAN", "starting_structure": "a calculated one from the Alexandria database"}, "ground_state": {"method": "r²SCAN", "program": "dft", "energy_above_hull_meV_per_atom": 99, "band_gap_eV": 6.84, "magnetic_order": "none"}, "notes_on_the_results": {"notes": ["Spin–orbit coupling doesn't change the gap in r²SCAN on this structure, and so is taken not to change HSE06's."], "on_the_method": {"known_error": "In our tests on 19 halides to which it gave over 6 eV, HSE06 was 2 eV narrower than the measured gap on average."}}, "run_times": {"this_property": ["HSE06 single point with band energies (14 atoms, 30 k-points, bands at 5 k-points): 12 s on 16 vCPUs (AMD EPYC).", "r²SCAN+SOC single point with band energies (14 atoms, 36 k-points, with a search for the band edges over many further k-points): 12 s on 16 vCPUs (AMD EPYC).", "Together these used 6.4 vCPU-minutes.", "Of these, the runs added for a study of the band edges with spin–orbit coupling (methods run: r²SCAN+SOC) used 3.2 vCPU-minutes.", "A calculation may also rest on runs that weren't added for it."]}}